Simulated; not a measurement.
{"property": "adsorption energy", "adsorbate": "HCOOH", "adsorbate_name": "formic acid", "adsorbate_formula": "CH2O2", "surface": "a free monolayer of MoS₂", "series": ["Adsorption of the carboxylic acids, RCOOH, on a free monolayer of MoS₂, changing the group R", "Adsorption of HCOOH on layered materials, changing the material"], "definition": "The energy of the slab with one adsorbate, less those of the relaxed clean slab and the free adsorbate, so that a negative one means binding. It has no zero-point, thermal or spin–orbit term.", "method": "Plane-wave PAW DFT, with a dipole correction and Gaussian smearing of 0.01 eV, extrapolated to none. r²SCAN+rVV10 relaxed the slabs at a cutoff of 570 eV with a shifted 2×2 mesh. rev-vdW-DF2, RPBE-D3, HSE06-D3 and ωB97M-V are self-consistent single points on those structures, at 510 eV (570 for ωB97M-V). D3 is the dftd3 library's, with zero damping for RPBE and Becke–Johnson damping for HSE06. The free adsorbate is in a box, at Γ. The DFT code's cutoffs are the middle of a smooth edge, and its single points have its search for lower electronic states. The slab's runs have no spin, and that with the adsorbate was tested for a magnetic state.", "slab": "The sheet has the bulk crystal's lattice, and one atom is held so that it can't drift. Its cell has 32 S and 16 Mo, and one adsorbate on one side, which is 0.72 per nm².", "search": "The learned potential PET-MAD with D3 proposed poses from 80 starts and 48 further moves. DFT took a few steps in 10 trials, and went on to relax 4. The search was for the whole molecule, and didn't look for its reactions, whose products may lie much lower. Starts were put in contact, so a barrier may lie between the gas and a structure here.", "known_errors": "Against 9 measured energies of hydrocarbons, N₂ and CO on graphite or graphene, r²SCAN+rVV10 passed our check. It missed them by 0.01 eV on average (3% of their mean), and changes between like cases by 0.02 eV (7%). The other methods' errors in the energies were 6% in rev-vdW-DF2 and 6% in RPBE-D3. No other layered crystal was checked, so this case counts as unchecked. In 76 adsorptions of molecules on silicon and, less often, its oxide and nitride, mostly weak ones, the mean differences from our values corrected to CCSD(T) were 8% (0.05 eV) for r²SCAN+rVV10, 10% for rev-vdW-DF2, 12% for ωB97M-V, 15% for RPBE-D3 and 17% for HSE06-D3. In 70 random cases, two searches that were at least as thorough as this one differed by over 0.05 eV in five (by up to 1.2 eV, or about 50%), and in a sixth only one of them found a minimum with the molecule whole. So a lower structure is missed in a few per cent or more. In 25 cases, 1.3 to 2 times the area moved the energy by 0.02 eV on average (1%), and 0.19 at most. In 27 cases on nine crystalline faces, a slab half as thick again moved it by 0.01 eV on average (1%) and 0.08 at most, but on rutile TiO₂(110) the thickness moved it by up to 0.3 eV (12%).", "adsorption_energy_eV": {"r²SCAN+rVV10": -0.24, "rev-vdW-DF2": -0.22, "RPBE-D3": -0.23, "HSE06-D3": -0.29, "ωB97M-V": -0.25}, "agreement": "The 5 functionals agree on the sign. They span 0.07 eV, or 29% of r²SCAN+rVV10's value.", "in_r²SCAN+rVV10": {"geometry": {"about": "A bond here is a distance within 0.4 Å of the sum of two covalent radii, or 0.3 Å with H.", "binding": "No atom of it is within bonding distance of the surface. It donates 1 hydrogen bond.", "hydrogen_bonds_ang": [{"adsorbate O–H···S": 2.49}], "height_of_its_lowest_O_over_the_outermost_S_ang": 2.9, "its_most_changed_bonds_free_and_adsorbed_ang": {"C–O": [[1.343, 1.337], [1.197, 1.201]], "O–H": [[0.97, 0.975]], "C–H": [[1.098, 1.099]]}, "largest_move_in_the_slab_but_for_H_ang": {"S": 0.01}, "shortest_distance_to_its_periodic_images_ang": 10.48}, "parts_of_the_energy_eV": {"straining_the_slab": 0.0, "straining_the_adsorbate": 0.0, "joining_the_two_in_those_shapes": -0.24}, "rVV10's_term_within_the_whole_eV": -0.14, "bader_charges_e": {"net_on_the_adsorbate's_atoms": -0.02, "at_its_closest_bonds_before_and_after": {"adsorbate H (which had bonds to 1 O)": [0.59, 0.59], "surface S (which had bonds to 3 Mo)": [-0.66, -0.7]}}, "dipole_of_the_free_adsorbate_debye": 1.55, "shift_of_the_vacuum_level_on_adsorption_eV": -0.04, "vibrations": {"about": "Harmonic and unscaled. The slab is fixed. Modes against the surface are rough, and those under 100 cm⁻¹ aren't listed.", "free_per_cm": [3706, 3030, 1809, 1400, 1300, 1117, 1044, 693, 631], "adsorbed_per_cm": [3582, 3025, 1786, 1402, 1313, 1131, 1044, 722, 640], "change_of_zero_point_energy_on_adsorption_eV": 0.01}, "structure": {"about": "In Å, from the slab's nearest atom, with z along the outward normal.", "cell_ang": [[12.693, 0.0, 0.0], [-6.346, 10.992, 0.0], [0.0, 0.0, 20.0]], "adsorbate": ["O 0.09 -1.59 3.05", "C -1.19 -1.69 3.43", "O -2.12 -1.14 2.90", "H 0.11 -1.00 2.28", "H -1.27 -2.36 4.31"], "nearest_atoms_of_the_slab": ["S 0.00 0.00 0.00", "S 1.59 -2.75 0.00", "S -3.18 0.00 0.00", "S -1.59 -2.75 0.00", "Mo 0.00 -1.84 -1.55", "S 3.17 0.00 0.00", "S -4.76 -2.75 0.01", "Mo 1.59 0.92 -1.55", "Mo -1.59 0.92 -1.55", "S 1.59 2.75 0.00"]}}, "orbital_levels_from_the_vacuum_eV": {"about": "A thin slab's edges differ from a thick crystal's, and may be those of either face. An empty level within 1.2 eV of the vacuum is left out.", "r²SCAN+rVV10": {"clean_slab_over_the_whole_zone": {"highest_filled": -6.16, "lowest_empty": -4.4}, "free_adsorbate": {"highest_filled": -7.23}, "clean_slab_on_the_mesh": {"highest_filled": -6.19, "lowest_empty": -4.34}, "with_the_adsorbate_on_the_mesh": {"highest_filled": -6.14, "lowest_empty": -4.3, "shares_of_those_on_the_adsorbate": [0.01, 0.0]}}, "HSE06": {"clean_slab_over_the_whole_zone": {"highest_filled": -6.38, "lowest_empty": -4.23}, "free_adsorbate": {"highest_filled": -8.21}, "clean_slab_on_the_mesh": {"highest_filled": -6.44, "lowest_empty": -4.16}, "with_the_adsorbate_on_the_mesh": {"highest_filled": -6.4, "lowest_empty": -4.12, "shares_of_those_on_the_adsorbate": [0.0, 0.0]}}}, "runs_below": "They are those on the slab with its adsorbate, and any that ran out of memory. The references' had like inputs, and are left out with their warnings. The first steps were stopped after six on purpose, which the DFT code can call a failure.", "run_times": ["search for poses with the learned potential PET-MAD-S 1.6.0 and D3 (53 atoms): 464 s on 16 vCPUs (AMD EPYC).", "r²SCAN+rVV10 first steps from several poses in the DFT code, 3 runs (53 atoms): 275 to 513 s each on 8 vCPUs (AMD EPYC).", "r²SCAN+rVV10 relaxation, 4 runs (53 atoms): 48 to 417 s each on 8 vCPUs (AMD EPYC).", "r²SCAN+rVV10 forces at displaced structures, for vibrations, in the DFT code (53 atoms): 1,057 s on 8 vCPUs (AMD EPYC).", "r²SCAN+rVV10 single point, 2 runs (53 atoms): 408 to 441 s each on 8 vCPUs (AMD EPYC).", "rev-vdW-DF2 and RPBE single points (53 atoms): 64 s on 8 vCPUs (AMD EPYC).", "HSE06 single point (53 atoms): 20 s on one H200.", "ωB97M-V single point (53 atoms): 36 s on one H200."]}